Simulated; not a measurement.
{"formula": "Tl3Co2F7", "space_group": "C2", "property": "refractive index and optical absorption", "method": {"name": "r²SCAN+U+rVV10 by independent particles, moved to HSE06's gap, without excitons, local fields, phonons or spin–orbit coupling", "program": "dft", "known_error": "We have no test on magnets, and in our tests on 54 other crystals with direct gaps over 1.2 eV, it missed the refractive index measured below the gap by 3% on average."}, "notes": ["In a magnet one shift for all transitions is crude, and those within an ion's own shell, which colour many such crystals, are missing. If p, d or f levels of Tl form a band edge, spin–orbit coupling mixes them, which can brighten a weak or forbidden transition, though not one that parity forbids, and can shrink the spread between polarisations.", "Spin–orbit coupling, which is left out, narrows the band gap by an estimated 0.16 eV, and may move the onsets by as much.", "The onsets share the error of HSE06's gap. In our tests on 44 magnetic insulators of 3d metals, HSE06 missed the measured gap, mostly an edge of absorption, by 0.7 eV on average, and was usually too wide.", "The remaining notes are on the crystal's structure and ground state.", "The crystal's structure is within 0.1 Å of space group C2/m.", "In our tests on five chlorides and bromides, the gap in r²SCAN with a U was up to 1.5 eV too narrow. We have tested no fluoride, whose gap may be several eV too narrow.", "With spin–orbit coupling a gap in r²SCAN+U+rVV10 is usually too narrow, so it needn't be nearer the real one than the gap without.", "r²SCAN+U+rVV10 can choose the wrong magnetic order, or give one to a crystal that really has none.", "With a U, an order of the d orbitals can distort a crystal far more than it really does."], "structure": {"cell": {"a": 21.878, "b": 4.105, "c": 4.099, "beta": 96.13}, "sites": [["Tl", "2a", 0, 0, 0], ["Tl", "4c", 0.1896, 0.0066, 0.1465], ["Co", "4c", 0.0948, 0.5044, 0.5543], ["F", "2b", 0, 0.5071, 0.5], ["F", "4c", 0.095, 0.5036, 0.0523], ["F", "4c", 0.0956, 0.0037, 0.5499], ["F", "4c", 0.187, 0.4978, 0.581]], "relaxed_in": "r²SCAN+U+rVV10 (U = 2.3 eV on Co)", "starting_structure": "a calculated one from the Alexandria database"}, "values": {"refractive_index_at_long_wavelengths": 1.88, "electronic_permittivity": 3.55, "refractive_index_at_589_nm": 1.93, "refractive_index_at_589_nm_by_polarisation": {"at 37° from c": 1.9, "along b": 1.93, "at 31° from a": 1.95}, "birefringence_at_long_wavelengths": 0.048, "birefringence_at_589_nm": 0.056, "abbe_number": 28, "onset_of_direct_absorption_at_1_per_μm_eV": 4.58, "onset_above_band_gap_eV": 0.28, "onset_of_direct_absorption_at_10_per_μm_eV": 5.04, "direct_absorption_at_589_nm_per_μm": 0, "efficiency_of_an_ideal_solar_cell_0.5_μm_thick_by_direct_absorption_percent": 0.0}, "ground_state": {"method": "r²SCAN+U+rVV10", "program": "dft", "energy_above_hull_meV_per_atom": 1, "magnetic_order": "antiferromagnetic"}, "notes_on_the_results": {"notes": ["Every transition is moved up by 0.80 eV, which makes the least direct gap 4.30 eV, as in HSE06. That is also its band gap.", "The transition across r²SCAN+U+rVV10's least direct gap is weak: its Kane energy 2|p|²/m is 0.02 eV, as a mean over polarisations. The first transition at that point whose mean Kane energy is 1 eV or more lies 0.66 eV higher.", "Some polarisation reaches 1 per μm at 4.53 eV, and at 4.76 eV all of them do, a spread of 0.23 eV. The first polarisation lies at 6° from b and the last at 41° from c, 87° apart.", "Up to 11 eV, the mean ε₂, smoothed by 0.1 eV, has peaks of 3.8 at 6.2 eV and 4.4 at 7.3 eV.", "The remaining notes are on the crystal's structure and ground state.", "The crystal's relaxation began in space group Cmmm with 12 atoms in the primitive cell, and didn't keep that symmetry."]}, "run_times": {"this_property": ["HSE06 single point with band energies (24 atoms, 18 k-points, bands at 7 k-points, spin-polarised): 1.7 min on 16 vCPUs (Intel Xeon).", "r²SCAN+U+rVV10 single point with independent-particle optics (24 atoms, 120 k-points, 60-point k-mesh for the optics, 219 bands, k·p interpolation between the k-points, spin-polarised): 3.9 min on 16 vCPUs (Intel Xeon).", "r²SCAN+U+rVV10 single point with independent-particle optics (24 atoms, 120 k-points, 1 k-point for the optics, 63 empty bands, spin-polarised): 4.5 min on 16 vCPUs (Intel Xeon).", "Together these used 2.7 vCPU-hours."]}}